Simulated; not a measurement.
{"formula": "K2Pd(NO3)4", "space_group": "P2_1/c", "property": "band gap", "method": {"name": "HSE06, without phonons or spin–orbit coupling, but for the values that name the coupling", "program": "dft", "known_error": "We have no test on such crystals, and in our tests on nine compounds of Pd, Pt or Ir without moments, none an oxide, fluoride or chloride, HSE06 missed the measured gap by 0.3 eV on average, either way."}, "notes": ["If this gap lies between the filled and the empty d levels of Pd, excitations within that shell can absorb light far below it.", "HSE06's band edges were sought on its k-mesh, at points where the ground state's bands lie at or near their edges, and where its own levels pointed to a narrower gap. So a place that symmetry doesn't fix is usually taken from those bands, and is only rough.", "Coordinates of k are in the reciprocal axes of the conventional cell."], "structure": {"cell": {"a": 7.917, "b": 7.527, "c": 9.535, "beta": 99.78}, "sites": [["K", "4e", 0.3495, 0.0672, 0.6677], ["Pd", "2a", 0, 0, 0], ["N", "4e", 0.185, 0.0467, 0.2831], ["N", "4e", 0.3239, 0.6451, 0.4656], ["O", "4e", 0.0906, 0.5715, 0.8106], ["O", "4e", 0.1616, 0.1195, 0.1566], ["O", "4e", 0.2018, 0.5426, 0.402], ["O", "4e", 0.3076, 0.1072, 0.3681], ["O", "4e", 0.3131, 0.7133, 0.5804], ["O", "4e", 0.4463, 0.6656, 0.4024]], "relaxed_in": "r²SCAN", "starting_structure": "a calculated one from the Materials Project"}, "values": {"band_gap_eV": 4.06, "gap_type": "direct", "valence_top_at": "near k = (0.37, 0.02, −0.32)", "conduction_bottom_at": "near k = (0.37, 0.02, −0.32)", "least_direct_gap_eV": 4.06, "band_gap_with_spin_orbit_eV": 4.04}, "ground_state": {"method": "r²SCAN", "program": "dft", "energy_above_hull_meV_per_atom": 0, "band_gap_eV": 2.36, "magnetic_order": "none"}, "notes_on_the_results": {"notes": ["The valence bands are as high at Γ, to within 0.01 eV.", "The gap with spin–orbit coupling is HSE06's, less the 0.02 eV that the coupling takes from the gap in r²SCAN on this structure."]}, "run_times": {"this_property": ["HSE06 single point with band energies (38 atoms, 3×3×3 k-mesh, bands at 9 k-points): 61 s on 32 vCPUs (Intel Xeon).", "r²SCAN+SOC single point with band energies (38 atoms, 3×3×3 k-mesh, with a search for the band edges over many further k-points): 51 s on 16 vCPUs (Intel Xeon).", "Together these used 46 vCPU-minutes.", "Of these, the runs added for a study of the band edges with spin–orbit coupling (methods run: r²SCAN+SOC) used 14 vCPU-minutes.", "A calculation may also rest on runs that weren't added for it."]}}